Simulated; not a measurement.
{"formula": "Pb2NbO2(SeO3)2Cl", "space_group": "P2_1", "property": "surface energy and band edges", "of": {"face": "(0 0 1)", "termination": "Cl, with Pb at 0.69 Å and O at 1.80 Å beneath it as cut"}, "method": {"name": "r²SCAN on a slab, with HSE06 for the band edges that are marked so", "program": "dft", "known_error": "In our tests on ten faces, ionisation energies were on average 0.4 eV off in HSE06 and 0.8 in r²SCAN, and up to 1.1 and 1.7 too low (MgO), and seven faces' affinities 0.3 and 0.4 eV off on average, and up to 0.9 and 1.2; the surface energy is untested."}, "notes": ["The band edges are the crystal's own, and leave out the face's states in the gap.", "The cut isn't flat, but goes round some atoms.", "The cut breaks 12.8 Pb–O (2.63 to 2.86 Å) and 4.3 Pb–Cl (2.89 Å) bonds per nm², for the two new faces together.", "The slab is bare and stoichiometric. A learned potential (PET-OMat) chose its cut and starting positions, from which r²SCAN relaxed it, with its middle held. A reconstruction may have been missed.", "The remaining notes are on the crystal's structure and ground state.", "The gap in r²SCAN is typically 20 to 30% too narrow, by our tests."], "structure": {"cell": {"a": 8.656, "b": 5.429, "c": 10.803, "beta": 112.31}, "sites": [["Pb", "2a", 0.1837, 0, 0.202], ["Pb", "2a", 0.3122, 0.4523, 0.5213], ["Nb", "2a", 0.342, 0.4465, 0.9302], ["Se", "2a", 0.1142, 0.9479, 0.7932], ["Se", "2a", 0.483, 0.4443, 0.2715], ["Cl", "2a", 0.1421, 0.9306, 0.4523], ["O", "2a", 0.0918, 0.3998, 0.2654], ["O", "2a", 0.1262, 0.2184, 0.8807], ["O", "2a", 0.1759, 0.7344, 0.923], ["O", "2a", 0.3185, 0.3815, 0.1267], ["O", "2a", 0.3289, 0.505, 0.7648], ["O", "2a", 0.421, 0.6967, 0.3339], ["O", "2a", 0.4383, 0.2198, 0.3672], ["O", "2a", 0.4695, 0.1415, 0.9637]], "relaxed_in": "r²SCAN", "starting_structure": "a measured one from the Crystallography Open Database", "slab": {"atoms": 84, "thickness_A": 30.0, "surface_cell": {"a": 5.43, "b": 8.66, "gamma": 90.0}}}, "values": {"surface_energy_J_per_m2": 0.33, "ionisation_energy_eV": 7.14, "electron_affinity_eV": 4.37, "ionisation_energy_hse06_eV": 7.62, "electron_affinity_hse06_eV": 4.03, "gap_at_face_eV": 2.28, "filled_surface_states_above_valence_top_eV": 0.49, "tensile_surface_stress_averaged_over_directions_N_per_m": 0.0, "outer_atoms_move_out_from_slab_middle_A": {"Cl": -0.4}}, "ground_state": {"method": "r²SCAN", "program": "dft", "energy_above_hull_meV_per_atom": 0, "magnetic_order": "none"}, "notes_on_the_results": {"notes": ["The values leave out spin–orbit coupling, which takes the crystal's gap from 2.77 to 2.76 eV, and can move both band edges."]}, "run_times": {"this_property": ["The learned potential PET-OMat, first guess at the structure, which DFT may not use (28 atoms): 11 s on 4 vCPUs (Intel Xeon).", "The learned potential PET-OMat, screening and relaxations of candidate slabs, 3 runs (at most 128 atoms): from 2.6 min (1 face) to 14 min (13 faces) on 16 vCPUs (AMD EPYC), summing to 23 min.", "r²SCAN relaxation in a fixed cell, 6 runs (cell with vacuum): from 33 s (56 atoms, 3 k-points, 9 steps) to 60 s (84 atoms, 6 k-points, 9 steps) on 16 vCPUs, summing to 4.5 min.", "r²SCAN single point, 10 runs: from 14 s (28 atoms, 40 k-points) to 71 s (84 atoms, 8 k-points, cell with vacuum) on 16 vCPUs, summing to 5.5 min.", "r²SCAN single point, 2 runs (28 atoms): 68 s (24 k-points) and 91 s (36 k-points) on 4 vCPUs (Intel Xeon).", "r²SCAN single point with band energies, 3 runs (84 atoms, cell with vacuum): from 67 s to 3.0 min (both of those: 8 k-points, bands at 18 k-points) on 16 vCPUs, summing to 6.4 min.", "r²SCAN single point with band energies, 2 runs (28 atoms, bands at 1 k-point): 37 s (16 k-points) and 55 s (30 k-points) on 4 vCPUs (Intel Xeon).", "HSE06 single point with band energies (28 atoms, 30 k-points, bands at 2 k-points): 47 s on 32 vCPUs (Intel Xeon).", "HSE06 single point, 3 runs (56 atoms, cell with vacuum): from 1.8 min (3 k-points) to 2.8 min (6 k-points) on 16 vCPUs, summing to 7.3 min.", "Together these used 13 vCPU-hours.", "These runs were for 3 cuts of its faces together."]}}